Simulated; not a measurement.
{"formula": "BaGeWO6", "space_group": "P-31c", "property": "phonon spectrum", "method": {"name": "harmonic phonons by finite displacements in r²SCAN", "program": "Our DFT code for the forces and phonopy 4.13 for the interpolation, with our own scripts for the force constants and sums", "known_error": "In our tests of r²SCAN, 11 of 136 crystals with a measured structure had an imaginary mode, and in 7 crystals whose lowest mode was at 20i to 73i cm⁻¹, VASP's lay within 9 cm⁻¹ of it."}, "notes": ["The force constants are from frozen waves at 4 distinct wavevectors, on a superlattice that is at least 10 Å across.", "The LO–TO splitting is from Born charges and ε∞ found by perturbation theory in our DFT code with r²SCAN.", "The zone's boundary is listed only where a wave doubles the cell.", "The dispersion's lines are in the reciprocal axes of the conventional cell, and run from Γ up to the wave that doubles the primitive cell. A point with * is interpolated, which is least sure for the lowest branches, and can make a real mode imaginary. At ζ = 0 the longitudinal modes have their shift for that direction.", "A negative frequency is an imaginary one.", "The values leave out spin–orbit coupling.", "The remaining notes are on the crystal's structure and ground state.", "The gap in r²SCAN is typically 20 to 30% too narrow, by our tests."], "caution": "Some of these results are doubtful; see the notes after them.", "structure": {"cell": {"a": 5.139, "c": 11.452}, "sites": [["Ba", "2b", 0, 0, 0], ["Ge", "2c", "1/3", "2/3", 0.25], ["W", "2d", "2/3", "1/3", 0.25], ["O", "12i", 0.0031, 0.3982, 0.1556]], "relaxed_in": "r²SCAN", "starting_structure": "a calculated one from the Alexandria database"}, "values": {"has_imaginary_modes": true, "most_imaginary_frequency_cm-1": -16, "most_imaginary_at": "M", "highest_frequency_cm-1": 809, "optical_frequencies_at_gamma_cm-1": [53, 53, 64, 72, 72, 77, 88, 88, 105, 115, 147, 175, 175, 187, 187, 248, 255, 258, 260, 260, 263, 263, 271, 315, 315, 316, 316, 432, 432, 442, 442, 484, 484, 490, 490, 515, 550, 575, 575, 583, 583, 646, 660, 661, 663, 663, 673, 673, 732, 807, 807], "frequencies_at_zone_boundary_cm-1": {"M": [-16, 41, 43, 67, 72, 78, 82, 94, 100, 113, 130, 136, 166, 178, 182, 185, 190, 195, 239, 246, 260, 261, 269, 271, 289, 290, 322, 327, 354, 361, 446, 450, 457, 457, 475, 487, 500, 506, 553, 560, 569, 588, 623, 623, 645, 649, 650, 651, 674, 693, 718, 730, 802, 804], "A": [33, 33, 33, 33, 57, 57, 82, 82, 82, 82, 96, 96, 151, 151, 181, 181, 181, 181, 253, 253, 262, 262, 262, 262, 267, 267, 316, 316, 316, 316, 437, 437, 437, 437, 487, 487, 487, 487, 550, 550, 579, 579, 579, 579, 660, 660, 668, 668, 668, 668, 733, 733, 807, 807], "L": [40, 40, 46, 46, 71, 71, 91, 91, 108, 108, 133, 133, 171, 171, 184, 184, 193, 193, 243, 243, 260, 260, 270, 270, 290, 290, 325, 325, 358, 358, 450, 450, 456, 456, 481, 481, 503, 503, 557, 557, 578, 578, 623, 623, 647, 647, 651, 651, 684, 684, 724, 724, 803, 803]}, "dispersion_cm-1": {"(ζ, 0, 0)": {"ζ = 0": [0, 0, 0, 53, 53, 64, 72, 73, 77, 88, 99, 105, 115, 147, 175, 175, 187, 187, 248, 255, 258, 260, 263, 263, 271, 282, 315, 316, 316, 351, 432, 442, 442, 450, 484, 490, 490, 515, 550, 572, 575, 583, 583, 633, 646, 660, 661, 663, 673, 673, 731, 732, 807, 807], "ζ = 1/4*": [6, 37, 42, 64, 72, 73, 80, 82, 95, 99, 109, 116, 117, 139, 183, 186, 187, 193, 250, 252, 260, 266, 277, 280, 283, 285, 315, 318, 349, 354, 440, 446, 446, 454, 478, 486, 508, 531, 547, 566, 574, 578, 589, 631, 646, 651, 656, 657, 674, 692, 713, 730, 804, 809], "ζ = 1/2": [-16, 41, 43, 67, 72, 78, 82, 94, 100, 113, 130, 136, 166, 178, 182, 185, 190, 195, 239, 246, 260, 261, 269, 271, 289, 290, 322, 327, 354, 361, 446, 450, 457, 457, 475, 487, 500, 506, 553, 560, 569, 588, 623, 623, 645, 649, 650, 651, 674, 693, 718, 730, 802, 804]}, "(ζ, ζ, 0)": {"ζ = 0": [0, 0, 0, 53, 53, 64, 72, 73, 77, 88, 99, 105, 115, 147, 175, 175, 187, 187, 248, 255, 258, 260, 263, 263, 271, 282, 315, 316, 316, 351, 432, 442, 442, 450, 484, 490, 490, 515, 550, 572, 575, 583, 583, 633, 646, 660, 661, 663, 673, 673, 731, 732, 807, 807], "ζ = 1/3*": [46, 46, 67, 67, 90, 90, 100, 106, 121, 121, 122, 123, 178, 178, 184, 184, 195, 198, 217, 217, 262, 262, 283, 283, 301, 305, 312, 312, 354, 362, 449, 454, 464, 464, 483, 487, 491, 491, 551, 551, 568, 588, 624, 624, 642, 642, 649, 649, 685, 688, 727, 727, 802, 802], "ζ = 1/2": [-16, 41, 43, 67, 72, 78, 82, 94, 100, 113, 130, 136, 166, 178, 182, 185, 190, 195, 239, 246, 260, 261, 269, 271, 289, 290, 322, 327, 354, 361, 446, 450, 457, 457, 475, 487, 500, 506, 553, 560, 569, 588, 623, 623, 645, 649, 650, 651, 674, 693, 718, 730, 802, 804]}, "(0, 0, ζ)": {"ζ = 0": [0, 0, 0, 53, 53, 72, 72, 77, 88, 88, 94, 105, 147, 152, 175, 175, 187, 187, 254, 255, 258, 260, 260, 263, 263, 271, 315, 315, 316, 316, 432, 432, 442, 442, 484, 484, 490, 490, 550, 551, 575, 575, 583, 583, 660, 661, 663, 663, 673, 673, 732, 733, 807, 807], "ζ = 1/4*": [17, 17, 31, 46, 46, 73, 76, 76, 86, 86, 94, 101, 149, 152, 177, 177, 185, 185, 253, 253, 261, 261, 262, 263, 263, 270, 315, 315, 316, 316, 433, 433, 441, 441, 484, 484, 489, 489, 550, 551, 576, 576, 582, 582, 660, 661, 665, 665, 671, 671, 732, 733, 807, 807], "ζ = 1/2": [33, 33, 33, 33, 57, 57, 82, 82, 82, 82, 96, 96, 151, 151, 181, 181, 181, 181, 253, 253, 262, 262, 262, 262, 267, 267, 316, 316, 316, 316, 437, 437, 437, 437, 487, 487, 487, 487, 550, 550, 579, 579, 579, 579, 660, 660, 668, 668, 668, 668, 733, 733, 807, 807]}}, "density_of_states": {"bin_width_cm-1": 50, "percent_of_modes": [4, 12, 8, 10, 2, 12, 5, 3, 4, 8, 3, 8, 7, 7, 4, 0, 4], "percent_imaginary": "<0.1"}, "mean_frequency_cm-1": null, "zero_point_energy_meV_per_atom": null, "vibrational_entropy_J_per_K_mol_atoms": null, "isochoric_heat_capacity_J_per_K_mol_atoms": null}, "ground_state": {"method": "r²SCAN", "program": "our DFT code", "energy_above_hull_meV_per_atom": 82, "magnetic_order": "none"}, "notes_on_the_results": {"notes": ["There are imaginary modes at 1 of the 4 wavevectors that were calculated. The lowest calculated mode is 16i cm⁻¹ at M. It has 51% of its kinetic energy on Ba, 33% on W and 12% on O. Ba moves furthest. So the crystal would probably distort at 0 K, unless zero-point motion prevents it. Heat can make such a structure stable, which harmonic phonons can't show.", "The optical frequencies at Γ are without the shift of the longitudinal modes, which takes none above the highest.", "The sums over the modes don't count as values, since they need every mode to be real. With every imaginary mode taken as a real one of the same size, the sums over the zone give a mean frequency of 367 cm⁻¹, a zero-point energy of 68.2 meV per atom, and at 298 K an entropy of 21.6 and a heat capacity of 18.6 J/(K·mol of atoms). The lowest gap in the spectrum runs from 199 to 217 cm⁻¹."]}, "run_times": {"this_property": ["Our DFT code, r²SCAN single point (18 atoms, 96 k-points): 15 s on 4 vCPUs (AMD EPYC).", "Our DFT code, r²SCAN single point, 47 runs: from 8 s (18 atoms, 96 k-points) to 49 s (36 atoms, 48 k-points) on 16 vCPUs, summing to 17 min.", "Our DFT code, r²SCAN DFPT permittivity and Born charges with their ground state (18 atoms, 75 k-points, further k-points of its own for the field's response): 18 s on 16 vCPUs (AMD EPYC).", "phonopy, phonon spectrum and thermal properties from given force constants (18 atoms): 5 s on 4 vCPUs (AMD EPYC).", "phonopy, phonon density of states from given force constants (18 atoms): 3 s on 4 vCPUs (AMD EPYC).", "phonopy, phonon dispersion from given force constants (18 atoms): 2 s on 4 vCPUs (AMD EPYC).", "Together these used 4.6 vCPU-hours."]}}